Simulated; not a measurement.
{"formula": "KPbCu2Br6", "space_group": "P1", "property": "magnetic ground state among collinear orders", "method": {"name": "r²SCAN+rVV10", "program": "dft", "known_error": "On oxides and halides that come out as metals without a U in our tests, it told rightly whether a magnet has a net moment or is an antiferromagnet in 25 of 44, and gave moments to 32 of 38 that have no magnetic order. Its competing phases and elements may have used any of our builds. Put on one zero, their energies agreed within 0.13 meV per atom in nine of ten, but about one magnetic run in fifty ended in another state."}, "notes": ["The moments are spins alone, and a site's is that within a sphere whose radius is about 0.4 of its atom's shortest bond.", "A label such as Cu1 counts that element's sites, in the structure's order.", "The values with spin–orbit coupling rest on a further run, with no atom moved and the spins started along c. All the others leave it out.", "r²SCAN binds monovalent Cu in halides too weakly against divalent Cu and the metal, by 0.3 to 0.5 eV for each Cu atom in our tests against measurement. So it makes the real CuCl, CuBr and CuI unstable, and halides with less Cu too stable.", "Without a U, r²SCAN+rVV10 can turn an insulating oxide or halide with moments into a metal.", "r²SCAN+rVV10 can give a metal moments that are too large, or that the real one lacks, and can choose the wrong order."], "caution": "Some of these results are doubtful; see the notes after them.", "values": {"magnetic_order": "ferromagnetic", "kind_of_order_is_decided_in_this_method": true, "net_moment_μB_per_formula_unit": 1.0, "magnetisation_T": 0.044, "site_moments_μB": {"Cu1": 0.29, "Cu2": 0.32, "Br3": 0.05, "Br6": 0.07, "Br5": 0.06, "Br2": 0.05, "Br1": 0.04, "Br4": 0.05}, "spin_polarisation_at_fermi_level_percent": -91, "whole_band_gap_of_the_insulating_spin_eV": 1.9, "with_spin_orbit": {"sizes_of_spin_moments_μB": {"Cu": 0.31}, "net_spin_moment_μB_per_formula_unit": 1.0}, "without_it_on_the_same_k_points": {"sizes_of_spin_moments_μB": {"Cu": 0.31}, "net_spin_moment_μB_per_formula_unit": 1.0}, "list_of_orders": [{"order": "parallel spins", "energy_meV_per_magnetic_atom": 0}, {"order": "spins opposed in half of the Cu1–Cu2 pairs at 5.06 Å, none at 5.09 Å, all at 5.16 Å and all of the Cu1–Cu1 pairs at 6.99 Å", "energy_meV_per_magnetic_atom": 6.5}, {"order": "spins opposed in half of the Cu1–Cu2 pairs at 5.06 Å, none at 5.09 Å, all at 5.16 Å and none of the Cu1–Cu1 pairs at 6.99 Å", "energy_meV_per_magnetic_atom": 6.5}]}, "structure": {"cell": {"a": 7.14, "b": 6.993, "c": 7.408, "alpha": 90.76, "beta": 119.78, "gamma": 118.54}, "sites": [["K", "1a", 0, 0, 0], ["Pb", "1a", -0.0068, 0.5248, 0.4395], ["Cu", "1a", 0.4816, 0.2386, 0.7323], ["Cu", "1a", 0.4934, 0.7407, 0.241], ["Br", "1a", 0.3937, 0.4827, 0.8676], ["Br", "1a", -0.0004, 0.5212, 0.0405], ["Br", "1a", 0.5298, 0.9688, 0.5795], ["Br", "1a", 0.5059, 0.0415, 0.0633], ["Br", "1a", 0.5201, 0.4578, 0.4382], ["Br", "1a", 0.9762, 0.944, 0.4356]], "relaxed_in": "r²SCAN+rVV10", "starting_structure": "a calculated one from the Alexandria database"}, "ground_state": {"method": "r²SCAN+rVV10", "program": "dft", "energy_above_hull_meV_per_atom": 45}, "notes_on_the_results": {"notes": ["By their coarse meshes of k-points, the list's energies can be several meV off.", "The polarisation is averaged over about 0.1 eV, and is negative since it favours the minority spin.", "The crystal's relaxation moved far from the starting structure.", "The pairs that Br bridges at over 140° are Cu–Br–Cu at 5.06 to 5.21 Å (147 to 163°).", "This is the lowest state found from 22 collinear starts. The list's distances and energies, per Cu, are from rougher runs with fewer k-points, on the structure relaxed from parallel spins. With the full k-points, and relaxed only where that promised a gain, the best other state of short period (spins opposed in all of the Cu1–Cu2 pairs at 5.06 Å, none at 5.09 Å, none at 5.16 Å and all of Cu1–Cu1 at 6.99 Å) lies 7.5 meV per Cu higher. An order that turns over less often, as with two layers up and two down, or unevenly, as with one spin in four, lies closer to parallel spins, at +7.0 meV per Cu with the full k-points, but isn't counted as the best other state. The list leaves out further states, from +7.1 up.", "It is a half-metal, with its gap in the majority spin. The polarisation's average reaches an edge of that gap, so the polarisation isn't a half-metal's 100% in the other spin, and the crystal may only be near one."]}}